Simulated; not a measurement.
{"title": "Co-reactant's ligand exchange, on hydroxylated monoclinic ZrO₂(-111), with 4.5 bridging OH per nm²: first AlCl₃ monomer binds at O–H and loses Cl as HCl; and in this step H₂O replaces the grafted group's Cl with OH, releasing HCl", "sort": "co-reactant's ligand exchange", "process": "Steps of this sort occur in a co-reactant's half-cycle of atomic layer deposition. These molecules and this surface are one of many combinations that were calculated for comparison, and need not be a working process.", "equation": "O–AlCl₂* + H₂O → O–AlCl(OH)* + HCl", "notation": "A star marks what is bound to the surface. The atoms before a grafted atom count the surface's hydrogens that its ligands have taken, and it may be bonded to more.", "surface": "hydroxylated monoclinic ZrO₂(-111), with 4.5 bridging OH per nm², carrying the product of O–H* + AlCl₃ → O–AlCl₂* + HCl. Its Al atom is bonded to two O of the face's own", "molecules": ["AlCl₃, aluminium trichloride", "H₂O, water", "HCl, hydrogen chloride"], "series": [{"series": "on several surfaces: first AlCl₃ monomer binds at X–H and loses Cl as HCl; and in this step H₂O replaces the grafted group's Cl with OH, releasing HCl", "what_changes": "the surface", "here": "hydroxylated monoclinic ZrO₂(-111), with 4.5 bridging OH per nm²"}, {"series": "on hydroxylated monoclinic ZrO₂(-111), with 4.5 bridging OH per nm²: first AlL₃ binds at O–H and loses L as HL; and in this step H₂O replaces the grafted group's L with OH, releasing HL", "what_changes": "the ligand L", "here": "Cl"}], "method": {"slab": "The slab was cut from the bulk crystal, with 3 trilayers, of which the lowest is held. Water was split on it, at places that were sought with the learned potential PET-MAD and ranked in r²SCAN+rVV10. Its back has the same ending, which is held too. The cell has r²SCAN+rVV10's own lattice constants. Every OH bridges two Zr, whereas half of those on the like face of HfO₂ are terminal, so the two differ in their sites as well as their cation. For this record DFT relaxed all but the 45 held atoms of the slab's 128 (AlZr₃₆H₁₁O₇₈Cl₂), in a periodic cell of 11.97 by 12.18 Å at 114° (1.33 nm²) that is 27.5 Å high. Any DFT that went into making the slab beforehand, as for its lattice constants, was done in our DFT code, another plane-wave PAW code.", "dft": "Plane-wave PAW DFT in VASP 6.6.1, with a cutoff of 500 eV, the Γ point alone, Gaussian smearing of 0.01 eV and a dipole correction. Each gas is one molecule in a box, at the same cutoff. The PAW datasets are VASP's Al, Cl_h, H_GW, O_GW_new and Zr_sv_GW, whose projectors are applied in real space on slabs. Structures were converged on r²SCAN+rVV10's own forces, to 0.03 eV/Å unless a doubt says otherwise, by our optimiser, in which a learned potential only chooses the next point. Each energy is then a single point from a fresh start, with its total moment held at a whole number. Where a closed shell on a slab had orbitals that polarise easily, or a narrow gap, a start with opposed moments was tried too, and a triplet if that won, if the gap was narrow or, in r²SCAN+rVV10, if one atom had filled and empty levels close together. A molecule with a small gap was tried at other total moments. Other methods began from r²SCAN+rVV10's moments, and on a slab kept an open shell's total. The lowest state is given, and that search can miss a lower one. The values in HSE06-D3(BJ), rev-vdW-DF2 and RPBE are such single points on r²SCAN+rVV10's structures, and not those methods' own minima or saddles. RPBE has no dispersion term, so can put a state that dispersion binds, as it does a large adsorbed molecule, far too high. Short launches in RPBE start each run, seed its spins, and print the charges of r²SCAN+rVV10's orbitals, which they then hold still. Their energies and forces, of which VASP can warn, aren't used.", "search": "Paths were searched with the potential PET-MAD (PET-MAD-S 1.6, learned from r²SCAN without spin), with D3(BJ) added. From 5 choices of reacting atoms it relaxed 206 poses with the bonds half made, tried to climb from 28 of them to saddles, and drove the bonds from 20 other starts, and found 28 paths, repeats included. The choices were of these sorts: at the grafted Al, with the molecule's hydrogen going straight to the Cl; at the grafted Al, with the molecule's proton passed on by an OH bonded to two Zr. A second learned potential made 135 further searches for saddles and relaxed 200 poses of the adsorbed gas. 8 of the lowest paths were then tried in DFT. The record gives one that runs downhill from the gas if there is one, and otherwise the lowest, preferring those without side reactions. Each saddle has a negative curvature in DFT, and was followed down on both sides. A lower path, or another reaction altogether, may exist. Any barrier between the gas and the path's start wasn't searched for in DFT.", "zero_point_terms": "They are harmonic, from the vibrations of 13 atoms at and around the reacting bonds, with all the others held. Each is for r²SCAN+rVV10's own states, and needn't suit a method whose value is between others. DFT's are from central differences of 0.03 Å, which soften the turning of an X–H, so that a free H₂'s or HF's reads up to about 200i cm⁻¹. "}, "known_errors": ["This sort of step missed our check against measurements. Against 4 measured apparent activation energies, of silanes with silica's OH and of water with Al–CH₃, with zero-point terms added, r²SCAN+rVV10 was off by 0.27 eV on average (31% of their mean size), and too low in 2. On the same structures the error was 0.26 eV (30%) in HSE06-D3(BJ), 0.28 eV (33%) in rev-vdW-DF2, 0.48 eV (56%) in RPBE. Of 5 differences over 0.3 eV between those cases, r²SCAN+rVV10 had the right sign in 3, and was off by 0.45 eV (55%) on average. One reference was measured in supercritical CO₂, and one is our slope through two measured rates. No barrier of a metal precursor, or on a nitride, was checked. As a rough test of energies, one molecule's ligand exchanges in r²SCAN+rVV10 released this share of a whole cycle's measured heat, which includes the film's condensation: 72% for Al₂O₃. These checks, and any counts of repeated searches, are from calculations in our DFT code, another code. On our DFT code's structures for 81 cases, VASP's barriers and energies differed from that code's by a mean 0.016 eV in r²SCAN+rVV10 (1.4% of their mean size), by 0.009 eV or less in HSE06-D3(BJ) and RPBE (under 1%), and by 0.031 eV in rev-vdW-DF2 (3%). In the 38 quickest of 64 cases that were repeated whole, r²SCAN+rVV10's values differed by a median 0.013 eV (1%). But three of those searches ended with another path or site, and had values up to fourfold, or 1.5 eV, apart.", "In 97 random steps of this kind, searched with one potential, a second search with twice the tries found a path more than 0.1 eV lower, or one with no barrier, in 16, where barriers averaged 0.9 eV. Three slower ones hadn't ended, and neither search can find a mechanism that wasn't among its routes.", "In our DFT code, a finer k-mesh moved barriers and reaction energies by under 0.01 eV on average (under 1%), and by 0.17 eV at most.", "Energies are electronic ones, extrapolated to no smearing, with no zero-point, thermal or entropy terms and no spin–orbit coupling. They hold for this slab and coverage, and the slab's size wasn't varied for this case."], "doubts": ["Some of these results are doubtful; see the notes after them."], "reacting_bonds": {"site_and_mechanism": "at the grafted Al, with the molecule's proton passed on by an OH bonded to two Zr", "bonds_to_form": ["Al126–O129", "H130–O117", "H123–Cl128"], "bonds_to_break": ["O129–H130", "O117–H123"], "bonds_free_to_break_or_stay": ["Zr100–Cl128", "Al126–Cl128"]}, "outcome": "Two saddles were found on the path. The path's largest rise is from the adsorbed complex to the products apart.", "values": [{"quantity": "barrier", "definition": "The energy of saddle 1 less that of the adsorbed complex. It's the path's largest rise from a minimum to a later saddle. The path itself starts 0.35 eV above the latter, and no barrier between those two was calculated.", "eV": {"r²SCAN+rVV10": 0.7, "HSE06-D3(BJ)": 0.74, "rev-vdW-DF2": 0.67, "RPBE": 0.69}, "agreement": "The slab's 3 methods with dispersion span 0.07 eV, or 10% of r²SCAN+rVV10's value.", "zero_point_term_to_add_eV": {"r²SCAN+rVV10": -0.05}}, {"quantity": "saddle's energy from the gas", "definition": "The energy of saddle 1 less that of the reactants apart. It's negative where the saddle lies below the gas's level.", "eV": {"r²SCAN+rVV10": -0.09, "HSE06-D3(BJ)": 0.07, "rev-vdW-DF2": -0.02, "RPBE": 0.42}, "agreement": "The slab's 3 methods with dispersion disagree on the sign, and span 0.16 eV. RPBE, without dispersion, has the opposite sign to r²SCAN+rVV10.", "zero_point_term_to_add_eV": {"r²SCAN+rVV10": 0.05}}, {"quantity": "reverse barrier", "definition": "The energy of saddle 1 less that of intermediate 2. It's the largest such rise on the way back from the path's end.", "eV": {"r²SCAN+rVV10": 0.57, "HSE06-D3(BJ)": 0.59, "rev-vdW-DF2": 0.54, "RPBE": 0.53}, "agreement": "The slab's 3 methods with dispersion span 0.05 eV, or 9% of r²SCAN+rVV10's value.", "zero_point_term_to_add_eV": {"r²SCAN+rVV10": -0.07}}, {"quantity": "largest rise", "definition": "Each method's own largest rise from one state to a later one, between the reactants and the products, among the states that it calculated. In r²SCAN+rVV10 it's from the adsorbed complex to the products apart.", "eV": {"r²SCAN+rVV10": 0.75, "HSE06-D3(BJ)": 0.75, "rev-vdW-DF2": 0.67, "RPBE": 0.69}, "agreement": "The slab's 3 methods with dispersion span 0.08 eV, or 11% of r²SCAN+rVV10's value.", "zero_point_term_to_add_eV": {"r²SCAN+rVV10": -0.14}}, {"quantity": "adsorption energy", "definition": "The energy of the adsorbed complex less that of the reactants apart. It's negative where the gas binds, before it reacts. Only places near the reacting sites were searched.", "eV": {"r²SCAN+rVV10": -0.79, "HSE06-D3(BJ)": -0.68, "rev-vdW-DF2": -0.69, "RPBE": -0.27}, "agreement": "The slab's 3 methods with dispersion agree on the sign, and span 0.11 eV, or 14% of r²SCAN+rVV10's value. RPBE, without dispersion, has the same sign as r²SCAN+rVV10.", "zero_point_term_to_add_eV": {"r²SCAN+rVV10": 0.1}}, {"quantity": "reaction energy", "definition": "The energy of the products apart less that of the reactants apart. It's negative where the step releases energy. The surface after was relaxed from this path's end, and may not be in its lowest form.", "eV": {"r²SCAN+rVV10": -0.04, "HSE06-D3(BJ)": 0.07, "rev-vdW-DF2": -0.02, "RPBE": -0.02}, "agreement": "The slab's 3 methods with dispersion disagree on the sign, and span 0.11 eV.", "zero_point_term_to_add_eV": {"r²SCAN+rVV10": -0.04}}, {"quantity": "reaction energy before anything leaves", "definition": "The energy of the path's end less that of the reactants apart.", "eV": {"r²SCAN+rVV10": -0.32, "HSE06-D3(BJ)": -0.24, "rev-vdW-DF2": -0.27, "RPBE": 0.13}, "agreement": "The slab's 3 methods with dispersion agree on the sign, and span 0.08 eV, or 25% of r²SCAN+rVV10's value. RPBE, without dispersion, has the opposite sign to r²SCAN+rVV10.", "zero_point_term_to_add_eV": {"r²SCAN+rVV10": 0.03}}, {"quantity": "desorption energy of what leaves", "definition": "The energy of the products apart less that of the path's end. It includes the surface's relaxation afterwards, and no barrier to it was searched for.", "eV": {"r²SCAN+rVV10": 0.28, "HSE06-D3(BJ)": 0.31, "rev-vdW-DF2": 0.24, "RPBE": -0.15}, "agreement": "The slab's 3 methods with dispersion agree on the sign, and span 0.07 eV, or 25% of r²SCAN+rVV10's value. RPBE, without dispersion, has the opposite sign to r²SCAN+rVV10.", "zero_point_term_to_add_eV": {"r²SCAN+rVV10": -0.07}}], "rate_constants": {"about": "log₁₀ of rates in s⁻¹ over one saddle at one site, by harmonic transition-state theory. Each takes its method's energies, and r²SCAN+rVV10's quantum vibrations of the atoms that the zero-point terms cover, with those under 50 cm⁻¹ raised to that. The spread is that of the methods with dispersion. It isn't the whole error, since tunnelling, other paths, anharmonic motion and the other atoms' entropy are left out. None is given where a barrier is too low for the theory, or from a molecule that the method binds by under 3kT. They haven't been checked against measurements, and aren't rates of growth or etching.", "tables": [{"of": "From the gas over saddle 1. It's for a free site and an ideal gas at 1 Torr, and holds while adsorbed molecules mostly desorb again. None is given where they would mostly fill the site.", "rates": [{"celsius": 100, "log10_per_second": {"r²SCAN+rVV10": 2.5, "HSE06-D3(BJ)": 0.5, "rev-vdW-DF2": 1.6, "RPBE": -4.3}, "spread_in_decades": 2.0}, {"celsius": 200, "log10_per_second": {"r²SCAN+rVV10": 2.3, "HSE06-D3(BJ)": 0.7, "rev-vdW-DF2": 1.6, "RPBE": -3.1}, "spread_in_decades": 1.6}, {"celsius": 300, "log10_per_second": {"r²SCAN+rVV10": 2.1, "HSE06-D3(BJ)": 0.8, "rev-vdW-DF2": 1.6, "RPBE": -2.3}, "spread_in_decades": 1.3}, {"celsius": 400, "log10_per_second": {"r²SCAN+rVV10": 2.0, "HSE06-D3(BJ)": 0.9, "rev-vdW-DF2": 1.6, "RPBE": -1.7}, "spread_in_decades": 1.1}]}, {"of": "From the adsorbed complex over saddle 1. The molecule can desorb instead, so this doesn't rank gases by how readily they react.", "rates": [{"celsius": 100, "log10_per_second": {"r²SCAN+rVV10": 3.4, "HSE06-D3(BJ)": 2.8, "rev-vdW-DF2": 3.9, "RPBE": 3.6}, "spread_in_decades": 1.1}, {"celsius": 200, "log10_per_second": {"r²SCAN+rVV10": 5.2, "HSE06-D3(BJ)": 4.8, "rev-vdW-DF2": 5.6, "RPBE": 5.4}, "spread_in_decades": 0.8}, {"celsius": 300, "log10_per_second": {"r²SCAN+rVV10": 6.4, "HSE06-D3(BJ)": 6.0, "rev-vdW-DF2": 6.7, "RPBE": 6.5}, "spread_in_decades": 0.7}, {"celsius": 400, "log10_per_second": {"r²SCAN+rVV10": 7.2, "HSE06-D3(BJ)": 6.8, "rev-vdW-DF2": 7.4, "RPBE": null}, "spread_in_decades": 0.6}]}, {"of": "Backwards from intermediate 2 over saddle 1. The molecule can desorb instead, so this doesn't rank gases by how readily they react.", "rates": [{"celsius": 100, "log10_per_second": {"r²SCAN+rVV10": 5.9, "HSE06-D3(BJ)": 5.7, "rev-vdW-DF2": 6.3, "RPBE": null}, "spread_in_decades": 0.6}, {"celsius": 200, "log10_per_second": {"r²SCAN+rVV10": 7.3, "HSE06-D3(BJ)": 7.1, "rev-vdW-DF2": 7.6, "RPBE": null}, "spread_in_decades": 0.5}, {"celsius": 300, "log10_per_second": {"r²SCAN+rVV10": 8.2, "HSE06-D3(BJ)": 8.1, "rev-vdW-DF2": 8.5, "RPBE": null}, "spread_in_decades": 0.4}, {"celsius": 400, "log10_per_second": {"r²SCAN+rVV10": 8.9, "HSE06-D3(BJ)": 8.7, "rev-vdW-DF2": 9.1, "RPBE": null}, "spread_in_decades": 0.4}]}]}, "notes": ["Where two minima follow each other on the path, the saddle between them wasn't located. They can differ in conformation or in bonding.", "A separate search over sites and conformers found no product of this equation alone that lies more than 0.05 eV below this path's.", "HSE06-D3(BJ)'s exact exchange is on VASP's coarser grid (PRECFOCK = Fast). "], "states": {"about": "All of these are r²SCAN+rVV10's, unless a key names another method. An atom's number is its place in the cell, and a bonded neighbour is any atom within about 1.3 times the sum of the covalent radii, which at a saddle can be a mere contact. Energies count from the surface before the step, with any arriving gas far away. An imaginary wavenumber is from DFT's curvature along a direction that the optimiser's model gave, so its size is roughly a lower limit. Stiff vibrations are the harmonic ones above 1300 cm⁻¹, of the atoms around the reacting bonds alone. A slab's gap and edges are those of the whole thin slab at its k-points, surface states and underside included, so they aren't the material's own. Where a molecule has no bound empty level, its LUMO is a state of its box. The dipole is the whole cell's, and is positive where its positive end is on top. Bader's charges are from VASP's smooth valence density, in basins that critic2 found, and in tests lay up to 0.23 e from those of our DFT code (about 6% of Si's, and 10% of H's). ", "in_order": [{"state": "the surface before the step", "is": "a minimum", "lengths_Å": {"H123–Cl128": 4.29, "O117–H123": 0.96, "Zr100–Cl128": 3.09, "Al126–Cl128": 2.14}, "stiff_vibrations_per_cm": [3817], "bonded_neighbours_Å": {"Zr100": "O79 1.99, O94 2.07, O113 2.08, O109 2.14, O107 2.23, O89 2.29, Cl128 3.09", "O117": "H123 0.96, Zr91 2.16, Zr103 2.21", "H123": "O117 0.96", "Al126": "O119 1.71, O107 1.78, Cl128 2.14, Cl127 2.17", "Cl128": "Al126 2.14, Zr100 3.09"}, "bader_charges_e": {"Zr100": 2.64, "O117": -1.33, "H123": 0.65, "Al126": 2.42, "Cl128": -0.81}, "gap_eV": {"r²SCAN+rVV10": 4.38, "HSE06-D3(BJ)": 5.49}, "band_edges_from_the_vacuum_eV": {"r²SCAN+rVV10": {"highest_filled": -7.02, "lowest_empty": -2.64}, "HSE06-D3(BJ)": {"highest_filled": -7.74, "lowest_empty": -2.25}}, "dipole_e_Å": -0.37}, {"state": "the arriving gas", "is": "a molecule of H₂O", "lengths_Å": {"O129–H130": 0.96}, "stiff_vibrations_per_cm": [1629, 3778, 3882], "bonded_neighbours_Å": {"O129": "H130 0.96, H131 0.96", "H130": "O129 0.96"}, "bader_charges_e": {"O129": -1.25, "H130": 0.62}, "homo_lumo_gap_eV": {"r²SCAN+rVV10": 7.19, "HSE06-D3(BJ)": 7.95}}, {"state": "the adsorbed complex", "is": "a minimum off the path, the lowest that was found with the gas whole, which may lie at another site", "energy_eV": -0.79, "lengths_Å": {"O129–H130": 0.97, "O129–Al126": 2.03, "H131–Al126": 2.31}, "stiff_vibrations_per_cm": [1594, 3599, 3775, 3826], "bonded_neighbours_Å": {"Al126": "O119 1.75, O107 1.84, O129 2.03, Cl127 2.21, Cl128 2.22", "O129": "H130 0.97, H131 0.98, Al126 2.03", "H130": "O129 0.97", "H131": "O129 0.98"}, "bader_charges_e": {"Al126": 2.45, "O129": -1.34, "H130": 0.66, "H131": 0.68, "sum over the atoms from the gas": 0.0}, "gap_eV": {"r²SCAN+rVV10": 4.39, "HSE06-D3(BJ)": 5.5}, "dipole_e_Å": 0.07}, {"state": "the path's start", "is": "a minimum", "energy_eV": -0.44, "lengths_Å": {"Al126–O129": 3.49, "H130–O117": 2.05, "H123–Cl128": 2.98, "O129–H130": 0.97, "O117–H123": 0.97, "Zr100–Cl128": 2.88, "Al126–Cl128": 2.18}, "other_bonds_since_the_reactants": "Zr103–O129 formed, and Zr103–Cl127 parted"}, {"state": "intermediate 1", "is": "a minimum", "energy_eV": -0.11, "lengths_Å": {"Al126–O129": 2.15, "H130–O117": 1.78, "H123–Cl128": 2.64, "O129–H130": 0.99, "O117–H123": 0.97, "Zr100–Cl128": 2.83, "Al126–Cl128": 2.23}, "other_bonds_since_the_reactants": "Zr103–O129 formed, and Zr103–Cl127 parted"}, {"state": "saddle 1", "is": "a saddle", "energy_eV": -0.09, "lengths_Å": {"Al126–O129": 2.0, "H130–O117": 1.36, "H123–Cl128": 2.6, "O129–H130": 1.1, "O117–H123": 0.98, "Zr100–Cl128": 2.79, "Al126–Cl128": 2.25}, "angles_deg": {"H130–O129–Al126": 111, "Cl128–Al126–O129": 107, "O129–H130–O117": 147, "H123–O117–H130": 92, "O117–H123–Cl128": 151, "Zr100–Cl128–H123": 70, "Al126–Cl128–H123": 75}, "imaginary_wavenumber_per_cm": 303, "stiff_vibrations_per_cm": [1485, 1882, 3567, 3691], "bonded_neighbours_Å": {"Zr100": "O79 2.03, O113 2.08, O94 2.10, O109 2.16, O89 2.26, O107 2.27, Cl128 2.79", "O117": "H123 0.98, Zr91 2.26, Zr103 2.42", "H123": "O117 0.98", "Al126": "O119 1.74, O107 1.95, O129 2.00, Cl127 2.19, Cl128 2.25", "Cl128": "Al126 2.25, Zr100 2.79", "O129": "H131 0.97, H130 1.10, Al126 2.00, Zr103 2.38", "H130": "O129 1.10"}, "bader_charges_e": {"Zr100": 2.65, "O117": -1.33, "H123": 0.64, "Al126": 2.45, "Cl128": -0.79, "O129": -1.44, "H130": 0.66}, "gap_eV": {"r²SCAN+rVV10": 4.12, "HSE06-D3(BJ)": 5.19}, "dipole_e_Å": -0.77, "other_bonds_since_the_reactants": "Zr103–O129 formed, and Zr103–Cl127 parted"}, {"state": "intermediate 2", "is": "a minimum", "energy_eV": -0.66, "lengths_Å": {"Al126–O129": 1.83, "H130–O117": 0.97, "H123–Cl128": 2.19, "O129–H130": 2.85, "O117–H123": 0.99, "Zr100–Cl128": 2.82, "Al126–Cl128": 2.3}, "stiff_vibrations_per_cm": [1587, 3240, 3758, 3802], "bonded_neighbours_Å": {"Zr100": "O79 2.03, O113 2.08, O94 2.11, O107 2.18, O109 2.18, O89 2.29, Cl128 2.82", "O117": "H130 0.97, H123 0.99, Zr91 2.36, Zr103 2.54", "H123": "O117 0.99", "Al126": "O119 1.75, O129 1.83, O107 2.05, Cl127 2.17, Cl128 2.30", "Cl128": "Al126 2.30, Zr100 2.82", "O129": "H131 0.96, Al126 1.83, Zr103 2.17", "H130": "O117 0.97"}, "bader_charges_e": {"Zr100": 2.65, "O117": -1.34, "H123": 0.68, "Al126": 2.46, "Cl128": -0.79, "O129": -1.42, "H130": 0.67}, "gap_eV": {"r²SCAN+rVV10": 3.91, "HSE06-D3(BJ)": 4.94}, "dipole_e_Å": -0.81, "other_bonds_since_the_reactants": "Zr103–O129 formed, and Zr103–Cl127 parted"}, {"state": "intermediate 3", "is": "a minimum", "energy_eV": -0.39, "lengths_Å": {"Al126–O129": 1.83, "H130–O117": 0.97, "H123–Cl128": 1.86, "O129–H130": 2.66, "O117–H123": 1.03, "Zr100–Cl128": 3.03, "Al126–Cl128": 2.54}, "other_bonds_since_the_reactants": "Zr103–O129 formed, and Zr103–Cl127 parted"}, {"state": "saddle 2", "is": "a saddle", "energy_eV": -0.22, "lengths_Å": {"Al126–O129": 1.8, "H130–O117": 0.97, "H123–Cl128": 1.45, "O129–H130": 2.97, "O117–H123": 1.33, "Zr100–Cl128": 4.22, "Al126–Cl128": 3.46}, "angles_deg": {"H130–O129–Al126": 120, "Cl128–Al126–O129": 75, "O129–H130–O117": 67, "H123–O117–H130": 100, "O117–H123–Cl128": 176, "Zr100–Cl128–H123": 66, "Al126–Cl128–H123": 67}, "stiff_vibrations_per_cm": [3757, 3805], "bonded_neighbours_Å": {"Zr100": "O79 1.99, O113 2.08, O94 2.09, O107 2.15, O109 2.16, O89 2.29", "O117": "H130 0.97, Zr91 2.23, Zr103 2.29", "H123": "Cl128 1.45", "Al126": "O119 1.72, O107 1.79, O129 1.80, Cl127 2.11", "Cl128": "H123 1.45", "O129": "H131 0.96, Al126 1.80, Zr103 2.26", "H130": "O117 0.97"}, "bader_charges_e": {"Zr100": 2.65, "O117": -1.3, "H123": 0.49, "Al126": 2.45, "Cl128": -0.58, "O129": -1.42, "H130": 0.66}, "gap_eV": {"r²SCAN+rVV10": 4.28, "HSE06-D3(BJ)": 5.32}, "dipole_e_Å": -0.64, "other_bonds_since_the_reactants": "Zr103–O129 formed, and Zr103–Cl127 parted"}, {"state": "the path's end", "is": "a minimum", "energy_eV": -0.32, "lengths_Å": {"Al126–O129": 1.78, "H130–O117": 0.97, "H123–Cl128": 1.33, "O129–H130": 3.04, "O117–H123": 1.67, "Zr100–Cl128": 5.4, "Al126–Cl128": 4.33}, "stiff_vibrations_per_cm": [2263, 3740, 3827], "bonded_neighbours_Å": {"Zr100": "O79 1.99, O113 2.07, O94 2.08, O109 2.15, O107 2.17, O89 2.31, Cl127 3.16", "O117": "H130 0.97, Zr91 2.20, Zr103 2.27", "H123": "Cl128 1.33", "Al126": "O119 1.71, O129 1.78, O107 1.78, Cl127 2.13", "Cl128": "H123 1.33", "O129": "H131 0.96, Al126 1.78, Zr103 2.29", "H130": "O117 0.97"}, "bader_charges_e": {"Zr100": 2.65, "O117": -1.31, "H123": 0.4, "Al126": 2.44, "Cl128": -0.45, "O129": -1.43, "H130": 0.63}, "gap_eV": {"r²SCAN+rVV10": 4.41, "HSE06-D3(BJ)": 5.52}, "dipole_e_Å": -0.46, "other_bonds_since_the_reactants": "Zr100–Cl127 and Zr103–O129 formed, and Zr103–Cl127 parted"}, {"state": "the surface after the step", "is": "a minimum", "lengths_Å": {"Al126–O129": 1.78, "H130–O117": 0.96, "O129–H130": 2.83}, "stiff_vibrations_per_cm": [3813, 3831], "bonded_neighbours_Å": {"Zr100": "O79 1.98, O94 2.07, O113 2.08, O107 2.16, O109 2.16, O89 2.30", "O117": "H130 0.96, Zr91 2.14, Zr103 2.21", "Al126": "O119 1.72, O107 1.78, O129 1.78, Cl127 2.13", "O129": "H131 0.96, Al126 1.78, Zr103 2.28", "H130": "O117 0.96"}, "bader_charges_e": {"Zr100": 2.64, "O117": -1.33, "Al126": 2.44, "O129": -1.44, "H130": 0.64}, "gap_eV": {"r²SCAN+rVV10": 4.42, "HSE06-D3(BJ)": 5.53}, "band_edges_from_the_vacuum_eV": {"r²SCAN+rVV10": {"highest_filled": -6.8, "lowest_empty": -2.38}, "HSE06-D3(BJ)": {"highest_filled": -7.53, "lowest_empty": -2.0}}, "dipole_e_Å": -0.21, "other_bonds_since_the_reactants": "Zr103–O129 formed, and Zr103–Cl127 parted"}, {"state": "the leaving gas", "is": "a molecule of HCl", "lengths_Å": {"H123–Cl128": 1.28}, "stiff_vibrations_per_cm": [2974], "bonded_neighbours_Å": {"H123": "Cl128 1.28", "Cl128": "H123 1.28"}, "bader_charges_e": {"H123": 0.29, "Cl128": -0.29}, "homo_lumo_gap_eV": {"r²SCAN+rVV10": 7.8, "HSE06-D3(BJ)": 8.31}}]}, "structures": {"about": "Positions in Å of the reacting groups and the atoms that hold them, with the vacuum along +z. The slab is periodic in its plane, so two bonded atoms may be printed a cell apart. The minima and saddles are r²SCAN+rVV10's.", "the path's start": "O79 5.25 10.31 12.47; O89 3.26 11.22 13.73; Zr91 8.53 12.87 14.02; O94 7.22 11.29 14.40; Zr100 5.28 10.59 14.46; Zr103 5.77 14.77 14.76; O107 4.78 12.99 15.42; O109 6.45 8.86 14.71; O113 3.96 9.12 15.08; O117 7.50 13.67 15.74; O119 2.49 12.32 16.33; H123 7.10 12.91 16.19; Al126 4.06 12.48 16.97; Cl127 4.11 13.72 18.72; Cl128 5.37 10.77 17.33; O129 6.02 15.36 17.04; H130 6.88 14.94 17.22; H131 5.40 15.03 17.72", "saddle 1": "O79 5.24 10.33 12.48; O89 3.19 11.20 13.72; Zr91 8.58 12.87 13.99; O94 7.25 11.31 14.32; Zr100 5.26 10.67 14.48; Zr103 5.73 14.75 14.64; O107 4.86 12.81 15.13; O109 6.46 8.90 14.74; O113 3.97 9.16 15.09; O117 7.45 13.54 15.83; O119 2.69 12.76 16.39; H123 7.10 12.64 15.96; Al126 4.32 12.81 17.01; Cl127 4.00 13.29 19.11; Cl128 5.58 10.96 17.23; O129 5.57 14.37 16.99; H130 6.60 14.07 16.75; H131 5.47 14.89 17.81", "saddle 2": "O79 5.24 10.32 12.47; O89 3.18 11.22 13.72; Zr91 8.55 12.85 13.98; O94 7.27 11.29 14.33; Zr100 5.29 10.65 14.44; Zr103 5.76 14.76 14.79; O107 4.92 12.62 15.23; O109 6.48 8.90 14.81; O113 3.99 9.18 15.11; O117 7.57 13.75 15.77; O119 2.69 13.53 16.29; H123 7.42 12.88 16.76; Al126 4.24 13.00 16.84; Cl127 4.00 11.35 18.14; Cl128 7.37 11.95 17.87; O129 5.22 14.50 16.97; H130 8.09 14.43 16.21; H131 4.82 15.29 17.34", "the path's end": "O79 5.24 10.32 12.47; O89 3.17 11.19 13.71; Zr91 8.54 12.86 14.00; O94 7.27 11.29 14.34; Zr100 5.29 10.64 14.43; Zr103 5.77 14.76 14.75; O107 4.94 12.70 15.02; O109 6.48 8.88 14.77; O113 3.99 9.16 15.09; O117 7.53 13.75 15.75; O119 2.71 12.88 16.38; H123 7.83 13.03 17.23; Al126 4.40 12.81 16.71; Cl127 5.22 11.05 17.57; Cl128 8.40 12.64 18.37; O129 5.11 14.42 16.92; H130 8.03 14.51 16.09; H131 4.66 15.16 17.33"}, "notes_on_the_results": {"doubts": ["Another proposed path, which might be lower, came to nothing in DFT. It reacted in another way first."]}, "run_times": ["search for the lowest product with the learned potential PET-MAD and D3(BJ), 2 runs (130 to 131 atoms): 666 to 984 s each on 16 vCPUs (AMD EPYC).", "first guesses at the step's saddles with the learned potential PET-MAD and D3(BJ), 2 runs (130 to 131 atoms): 462 to 628 s each on 16 vCPUs (AMD EPYC).", "relaxations with a learned potential, and not DFT, 3 runs (128 to 131 atoms): 32 to 94 s each on one shared H100.", "checks of the proposed structures with the learned potential PET-MAD and D3(BJ), 3 runs (130 to 131 atoms): 51 to 212 s each on 8 vCPUs (AMD EPYC, Intel Xeon).", "r²SCAN+rVV10 relaxation in VASP, with the learned potential PET-MAD choosing the steps, 13 runs (126 to 131 atoms): 386 to 1,835 s each on 32 vCPUs (AMD EPYC, Intel Xeon).", "r²SCAN+rVV10 single point in VASP, after a rough start in RPBE, 20 runs (126 to 131 atoms): 284 to 1,018 s each on 32 vCPUs (AMD EPYC, Intel Xeon).", "r²SCAN+rVV10 relaxation of a molecule in VASP, with the learned potential PET-MAD choosing the steps, 3 runs (2 to 4 atoms): 53 to 92 s each on 8 vCPUs (AMD EPYC, Intel Xeon).", "r²SCAN+rVV10 single point of a molecule in VASP, after a rough start in RPBE, 3 runs (2 to 4 atoms): 72 to 102 s each on 8 vCPUs (AMD EPYC, Intel Xeon).", "relaxations with the learned potential PET-MAD and D3(BJ), 2 runs (128 to 129 atoms): 130 to 135 s each on 16 vCPUs (AMD EPYC).", "search for the step's paths with the learned potential PET-MAD and D3(BJ) (131 atoms): 9,327 s on 16 vCPUs (AMD EPYC).", "searches for saddles and their ends with a learned potential, and not DFT, 3 runs (131 atoms): 19 to 501 s each on one shared H100.", "turning groups about their bonds, with no energies: 2 s on 4 vCPUs (Intel Xeon).", "r²SCAN+rVV10 search for saddles and their ends in VASP, with the learned potential PET-MAD choosing the steps (131 atoms): 63,731 s on 32 vCPUs (AMD EPYC).", "rev-vdW-DF2 single point of a molecule in VASP, after a rough start in RPBE, 2 runs (2 to 3 atoms): 31 to 34 s each on 8 vCPUs (AMD EPYC, Intel Xeon).", "RPBE single point of a molecule in VASP, after a rough start in RPBE, 2 runs (2 to 3 atoms): 16 to 17 s each on 8 vCPUs (AMD EPYC, Intel Xeon).", "HSE06-D3(BJ) single point of a molecule in VASP, after a rough start in RPBE, 2 runs (2 to 3 atoms): 23 to 25 s each on 8 vCPUs (AMD EPYC, Intel Xeon).", "rev-vdW-DF2 single point in VASP, after a rough start in RPBE, 7 runs (128 to 131 atoms): 282 to 467 s each on 16 vCPUs (AMD EPYC, Intel Xeon).", "RPBE single point in VASP, after a rough start in RPBE, 7 runs (128 to 131 atoms): 247 to 419 s each on 16 vCPUs (AMD EPYC, Intel Xeon).", "HSE06-D3(BJ) single point in VASP, after a rough start in RPBE, 7 runs (128 to 131 atoms): 925 to 1,367 s each on 32 vCPUs (AMD EPYC, Intel Xeon).", "r²SCAN+rVV10 force constants by finite differences in VASP, 7 runs (128 to 131 atoms): 7,062 to 9,877 s each on 32 vCPUs (AMD EPYC, Intel Xeon).", "r²SCAN+rVV10 force constants by finite differences in VASP, 2 runs (2 to 3 atoms): 267 to 363 s each on 8 vCPUs (AMD EPYC, Intel Xeon)."]}